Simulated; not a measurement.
{"material": "amorphous Si₅₂Al₂₅B₂₃ oxide", "family": "silicate glasses and oxynitrides", "design": {"base": "Si", "second": "B", "second_percent": 23, "third": "Al", "third_percent": 25, "fourth": null, "fourth_percent": 0, "nitrogen": 0}, "nominal_atomic_percent": {"Al": 9.06, "B": 8.33, "O": 63.77, "Si": 18.84}, "method": "One cell of this glass, which learned potentials quenched from the melt and DFT then relaxed. One cell's values scatter about the glass's. Springs kept the hot anions from pairing. So fast a quench leaves more disorder than a real glass has, and the composition may really crystallise or unmix. VASP then calculated the cells in r²SCAN+rVV10 at one k-point, without spin. A cell counts as relaxed if no force is over 0.15 eV/Å. A learned potential proposes how the ions follow a strain or a field, and directions in which it slides are pinned. That can leave one cell's modulus a fifth too high. The moduli are Voigt's averages, an upper bound. Neighbours are counted within 1.32 times the cation's usual distance to its three nearest anions, and their means are over the cations. The mean bond length averages each kind of bond's median. The formation energy is from the elements' crystals and molecules, whose runs had their own cutoff and k-meshes, with no correction. The electrons' responses are plain r²SCAN's. The spectrum is of independent electrons on a finer mesh, with the empty bands raised by HSE06's shift. Tauc's line is fitted where α is 30,000 to 200,000 per cm, and no gap is given where it ends well below the cells' lowest transitions. The index is at 633 nm, from ε∞ in a finite field, with that spectrum's dispersion.", "check_against_measurements": {"summary": "Against measurements on dense films and bulk glasses of oxides and oxynitrides, this method's mean error, and its root-mean-square error in a change, were: density 1% low and 5% (45 cases); Young's modulus 18% low and 21% (29 cases); index 1% high and 3% (34 cases); dielectric constant κ 3% low and 37% (76 cases); Tauc gap 13% low and 23% (31 cases, and 1 with no value). Over amorphous materials of all sorts, they were 1% high and 2% for 50 bond lengths, and 1% high and 13% for 53 coordination numbers. No formation energy or thermal conductivity was compared.", "properties": {"density": {"bar": "met", "least_change_taken_as_resolved": "12%"}, "Young's modulus": {"bar": "missed, with an error in a change of 21% (23% among films), against a bar of 11% and 64% for predicting no change", "least_change_taken_as_resolved": "26%"}, "refractive index": {"bar": "missed, with an error in a change of 4.1% among films, against a bar of 3.5% and 19% for predicting no change", "least_change_taken_as_resolved": "7%"}, "dielectric constant κ": {"bar": "missed, with an error in a change of 37% (45% among films), against a bar of 15% and 90% for predicting no change", "least_change_taken_as_resolved": "57%"}, "Tauc gap": {"bar": "missed, with an error in a change of 23%, against a bar of 9% and 39% for predicting no change", "least_change_taken_as_resolved": "26%"}, "mean bond length": {"bar": "missed, with an error in a change of 2.7% among films, against a bar of 2% and 22% for predicting no change", "least_change_taken_as_resolved": "4%"}, "mean coordination number": {"bar": "missed, with an error in a change of 13% (15% among films), against a bar of 10% and 69% for predicting no change", "least_change_taken_as_resolved": "17%"}}}, "atoms_in_the_cell": {"Al": 10, "B": 8, "O": 65, "Si": 19}, "density_g_per_cm3": 2.331, "youngs_modulus_gpa": 59.588, "mean_coordination": 3.811, "mean_bond_length_angstrom": 1.609, "formation_energy_ev_per_atom": -2.909, "bulk_modulus_gpa": 33.077, "shear_modulus_gpa": 24.833, "failures": [], "structure_from_the_learned_potential": {"cubic_cell_side_angstrom": 11.136, "positions_angstrom": {"Al": [[9.121, 0.242, 1.309], [0.078, 1.533, 0.092], [9.574, 8.323, 8.72], [9.735, 0.39, 9.077], [5.573, 10.368, 9.95], [4.885, 9.275, 1.869], [7.784, 7.245, 4.505], [2.054, 10.142, 0.918], [3.595, 2.454, 5.668], [7.059, 2.89, 2.302]], "B": [[8.231, 2.218, 7.367], [2.625, 9.595, 5.672], [0.944, 1.313, 8.328], [10.684, 4.421, 0.081], [7.053, 9.783, 1.178], [1.532, 4.18, 6.758], [8.125, 3.935, 9.139], [3.888, 4.687, 7.477]], "O": [[3.794, 7.157, 10.589], [8.824, 0.182, 3.337], [9.724, 0.574, 10.846], [5.159, 1.907, 6.117], [8.326, 5.233, 9.449], [6.415, 6.326, 4.876], [8.874, 6.659, 2.957], [6.023, 6.306, 9.637], [6.644, 0.082, 4.916], [1.472, 3.675, 3.079], [7.817, 4.39, 2.126], [10.776, 5.199, 3.986], [5.996, 9.396, 0.365], [10.681, 0.888, 1.957], [7.804, 2.143, 6.071], [9.235, 6.874, 5.391], [6.514, 2.386, 3.798], [0.032, 0.209, 4.648], [10.04, 5.329, 0.924], [10.448, 6.932, 8.305], [7.711, 6.517, 0.568], [4.891, 7.713, 2.563], [3.955, 10.916, 10.176], [3.717, 2.371, 10.325], [5.866, 2.625, 0.804], [1.908, 9.067, 10.703], [3.792, 5.135, 8.738], [2.261, 7.399, 2.658], [5.549, 9.613, 8.413], [0.915, 9.649, 2.151], [4.587, 4.707, 0.005], [8.115, 7.888, 9.488], [8.341, 9.855, 0.972], [2.896, 3.743, 6.965], [3.643, 5.309, 2.524], [0.398, 1.201, 7.085], [2.267, 1.144, 8.602], [1.535, 6.721, 9.57], [10.052, 9.916, 8.629], [10.976, 3.186, 0.505], [11.01, 4.794, 9.938], [7.927, 1.629, 1.272], [2.36, 9.204, 4.4], [4.827, 5.012, 6.576], [6.498, 10.166, 2.457], [8.572, 1.152, 8.084], [3.884, 9.557, 6.182], [3.473, 2.913, 1.711], [0.04, 7.871, 3.886], [10.334, 2.572, 3.955], [3.562, 10.262, 1.72], [6.637, 0.591, 10.254], [0.977, 5.027, 7.613], [8.307, 3.509, 7.881], [0.05, 1.54, 9.319], [5.21, 7.517, 6.915], [0.922, 3.678, 5.665], [7.722, 3.076, 10.154], [3.783, 3.467, 4.317], [1.722, 0.687, 0.095], [2.384, 1.277, 5.354], [1.587, 10.127, 6.403], [3.165, 8.412, 8.397], [3.816, 6.67, 4.764], [7.811, 8.941, 4.297]], "Si": [[2.932, 0.966, 10.084], [5.088, 6.411, 5.75], [7.081, 1.895, 10.996], [0.302, 3.762, 4.165], [3.083, 3.862, 2.97], [1.13, 0.436, 5.847], [7.481, 10.4, 3.853], [3.688, 6.803, 3.132], [8.616, 5.668, 1.611], [4.338, 3.192, 0.413], [0.37, 5.893, 8.865], [2.558, 7.931, 9.823], [4.473, 8.833, 7.522], [1.358, 8.599, 3.266], [10.165, 6.661, 4.12], [10.333, 0.999, 3.545], [6.486, 1.69, 5.255], [4.545, 5.855, 10.016], [7.56, 6.518, 10.075]]}}, "structure_relaxed_by_dft": {"cubic_cell_side_angstrom": 11.12, "positions_angstrom": {"Al": [[9.113, 0.225, 1.307], [0.075, 1.53, 0.093], [9.554, 8.319, 8.696], [9.718, 0.398, 9.057], [5.581, 10.348, 9.928], [4.872, 9.279, 1.874], [7.77, 7.219, 4.499], [2.046, 10.144, 0.926], [3.588, 2.451, 5.666], [7.05, 2.871, 2.288]], "B": [[8.225, 2.242, 7.344], [2.626, 9.579, 5.664], [0.94, 1.313, 8.313], [10.67, 4.418, 0.082], [7.047, 9.755, 1.181], [1.524, 4.172, 6.75], [8.128, 3.944, 9.133], [3.882, 4.67, 7.471]], "O": [[3.779, 7.149, 10.586], [8.808, 0.172, 3.33], [9.707, 0.562, 10.825], [5.149, 1.909, 6.123], [8.319, 5.24, 9.466], [6.399, 6.294, 4.848], [8.856, 6.644, 2.964], [6.01, 6.309, 9.62], [6.638, 0.079, 4.928], [1.469, 3.654, 3.071], [7.812, 4.369, 2.116], [10.773, 5.2, 3.979], [5.981, 9.386, 0.365], [10.67, 0.885, 1.947], [7.792, 2.163, 6.045], [9.212, 6.854, 5.403], [6.486, 2.366, 3.778], [0.037, 0.2, 4.633], [10.023, 5.333, 0.92], [10.424, 6.929, 8.284], [7.683, 6.522, 0.585], [4.87, 7.715, 2.564], [3.964, 10.899, 10.146], [3.706, 2.37, 10.309], [5.872, 2.617, 0.787], [1.911, 9.075, 10.691], [3.782, 5.133, 8.726], [2.237, 7.378, 2.653], [5.569, 9.589, 8.391], [0.898, 9.637, 2.147], [4.587, 4.697, 0.006], [8.105, 7.898, 9.487], [8.336, 9.817, 0.985], [2.888, 3.723, 6.958], [3.63, 5.299, 2.51], [0.391, 1.198, 7.07], [2.265, 1.14, 8.581], [1.523, 6.731, 9.555], [10.035, 9.91, 8.593], [10.961, 3.181, 0.511], [11.003, 4.789, 9.919], [7.921, 1.61, 1.274], [2.358, 9.193, 4.388], [4.819, 4.987, 6.564], [6.485, 10.149, 2.461], [8.57, 1.173, 8.062], [3.889, 9.548, 6.175], [3.493, 2.892, 1.721], [0.032, 7.87, 3.907], [10.311, 2.566, 3.948], [3.55, 10.269, 1.73], [6.65, 0.578, 10.229], [0.991, 5.039, 7.596], [8.295, 3.536, 7.861], [0.048, 1.545, 9.308], [5.199, 7.488, 6.897], [0.91, 3.668, 5.661], [7.746, 3.068, 10.142], [3.769, 3.474, 4.324], [1.722, 0.69, 0.089], [2.385, 1.268, 5.349], [1.584, 10.107, 6.4], [3.175, 8.403, 8.388], [3.793, 6.646, 4.76], [7.794, 8.916, 4.298]], "Si": [[2.933, 0.96, 10.061], [5.077, 6.38, 5.732], [7.094, 1.885, 10.969], [0.296, 3.754, 4.16], [3.079, 3.851, 2.966], [1.127, 0.43, 5.836], [7.465, 10.379, 3.858], [3.672, 6.792, 3.126], [8.6, 5.661, 1.612], [4.342, 3.181, 0.412], [0.368, 5.891, 8.847], [2.553, 7.931, 9.811], [4.484, 8.813, 7.506], [1.345, 8.588, 3.264], [10.149, 6.652, 4.132], [10.315, 0.993, 3.536], [6.471, 1.692, 5.247], [4.534, 5.851, 10.005], [7.542, 6.526, 10.073]]}}, "run_times": ["melt and quench on the learned potential PET-MAD-S 1.6 (with VASP's single points, to correct its pressure), 6 runs (97 to 102 atoms): 2,807 to 11,111 s each on 4 vCPUs (AMD EPYC, Intel Xeon).", "r²SCAN+rVV10 relaxation in VASP, 6 runs (97 to 102 atoms): 293 to 377 s each on 16 vCPUs (AMD EPYC, Intel Xeon).", "r²SCAN response to a field in VASP, 4 runs (97 to 102 atoms): 1,174 to 1,611 s each on 16 vCPUs (AMD EPYC).", "r²SCAN response to a field in VASP (again, by damped steps, as the Born charges had missed their sum rule) (102 atoms): 1,101 s on 16 vCPUs (Intel Xeon).", "r²SCAN+rVV10 force constants in VASP, 4 runs (97 to 102 atoms): 395 to 648 s each on 16 vCPUs (AMD EPYC, Intel Xeon).", "r²SCAN+rVV10 elastic constants in VASP, 6 runs (97 to 102 atoms): 654 to 1,383 s each on 16 vCPUs (AMD EPYC, Intel Xeon).", "HSE06 levels in VASP, 4 runs (97 to 102 atoms): 77 to 162 s each on 16 vCPUs (AMD EPYC, Intel Xeon).", "r²SCAN optical spectrum in VASP, 4 runs (97 to 102 atoms): 360 to 574 s each on 16 vCPUs (AMD EPYC, Intel Xeon)."]}